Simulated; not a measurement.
{"formula": "Li4GaCr3O8", "space_group": "P2/m", "property": "magnetic ordering temperature, exchange couplings and magnons", "method": {"name": "r²SCAN linear response, with a classical Monte Carlo", "program": "The DFT code and UppASD 6.0.2"}, "notes": ["The spins are turned slightly, with all the electrons free to relax, and the energy is mapped on E = −Σ J e·e over pairs of unit vectors, so a positive J favours parallel spins.", "The magnons are from linear spin-wave theory without anisotropy.", "The response leaves out the U with which the crystal was relaxed.", "The Curie–Weiss temperature is much rougher than an ordering temperature, and can have the wrong sign where couplings compete.", "A coupling's neighbours are the number of such pairs that an atom of its first site has, on average.", "With the same couplings, quantum spins S would have mean-field and Curie–Weiss temperatures (S + 1)/S times as large as these classical ones.", "An element's sites are numbered as they come in the structure.", "The remaining notes are on the crystal's structure and ground state.", "In our tests on oxides, the gap in r²SCAN with a U missed measured ones by 0.5 eV on average, and was about as often too wide as too narrow.", "r²SCAN+U can choose the wrong magnetic order, or give one to a crystal that really has none."], "caution": "Some of these results are doubtful; see the notes after them.", "structure": {"cell": {"a": 5.022, "b": 5.82, "c": 5.078, "beta": 109.22}, "sites": [["Li", "1a", 0, 0, 0], ["Li", "1b", 0, 0.5, 0], ["Li", "2j", 0.5, 0.2498, 0], ["Ga", "1g", 0.5, 0, 0.5], ["Cr", "1h", 0.5, 0.5, 0.5], ["Cr", "2k", 0, 0.2495, 0.5], ["O", "2m", 0.2438, 0, 0.7262], ["O", "2n", 0.2402, 0.5, 0.726], ["O", "4o", 0.2591, 0.249, 0.2738]], "relaxed_in": "r²SCAN+U (U = 1 eV on Cr)", "starting_structure": "a calculated one from the Materials Project"}, "values": {"neel_temperature_K": 62, "mean_field_temperature_K": 158, "curie_weiss_temperature_K": -228, "model_keeps_the_order": true, "magnon_bandwidth_meV": 39, "fastest_magnon_speed_km_per_s": 10, "slowest_magnon_speed_km_per_s": 1.5, "mean_spins_with_what_they_induce_μB": {"Cr1": 2.92, "Cr2": 2.94}, "chief_couplings": [{"pair": "Cr1–Cr2", "distance_Å": 2.9, "neighbours": 4, "spins": "opposed", "J_meV": -14.1}, {"pair": "Cr1–Cr2", "distance_Å": 5.03, "neighbours": 4, "spins": "parallel", "J_meV": -0.44}, {"pair": "Cr2–Cr2", "distance_Å": 2.91, "neighbours": 2, "spins": "half opposed", "J_meV": -12.6}, {"pair": "Cr2–Cr2", "distance_Å": 5.81, "neighbours": 6, "spins": "67% opposed", "J_meV": -0.5}, {"pair": "Cr2–Cr2", "distance_Å": 5.85, "neighbours": 6, "spins": "67% opposed", "J_meV": -0.11}]}, "ground_state": {"method": "r²SCAN+U", "program": "dft", "energy_above_hull_meV_per_atom": 12, "magnetic_order": "antiferromagnetic"}, "notes_on_the_results": {"notes": ["In this calculation it is an insulator.", "All of one atom's couplings add up to: Cr1 +56.2, Cr2 +30.1 meV. In such a sum each counts as positive where it favours this order. The model fades them out between 7 and 14 Å, and each sum is of the faded ones, though the chief couplings are given whole. In the model, parallel spins lie 49 meV per spin above this order, with the structure held.", "In the model this order is stable against every small turn, so no spiral, canting or other order lies lower.", "In one direction its order has next to no stiffness, since its layers or chains are hardly coupled or since couplings cancel, and a lone layer or chain of such spins never quite orders. So the Monte Carlo's figure is only an estimate: the temperature at which the order spreads across the finite sample that was simulated, or across one of its layers. Whether and where the real crystal orders would depend on its anisotropy and on quantum fluctuations, which are left out.", "The response is on a k-mesh of 75 points, with a smearing of 0.05 eV.", "For Cr, Mn, Fe and Ni, r²SCAN's couplings are usually too strong (judging by Alaei et al., arXiv:2504.15764). Classical spins order too low, which partly hides that in the temperature."]}, "run_times": {"this_property": ["r²SCAN single point (32 atoms, 75 k-points, spin-polarised, light settings): 11 s on 16 vCPUs (Intel Xeon).", "r²SCAN single point with exchange couplings (32 atoms, 75 k-points, spin-polarised): 5.8 min on 16 vCPUs (Intel Xeon).", "UppASD, classical Heisenberg Monte Carlo temperature scan with the model's ground state and spin waves (6 spins and 734 couplings per cell, supercells of some thousands of spins): 2.0 min on 2 vCPUs (AMD EPYC).", "Together these used 1.7 vCPU-hours."]}}